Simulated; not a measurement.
{"material": "amorphous In₈₅Si₈Mg₇ oxide", "nominal_atomic_percent": {"In": 33.93, "Mg": 2.79, "O": 60.08, "Si": 3.19}, "how_its_cells_were_made": "The learned potential PET-MAD-S 1.6 cooled 6 melts of about 100 atoms (starting temperature 3100 to 3700 K) at 69 to 210 K/ps, with its pressure corrected to DFT's, to 45% of their starting temperature, and then to 300 K in a few ps. VASP, in r²SCAN+rVV10 without spin, then relaxed each glass's atoms and volume at 0 K. Springs kept the hot anions from pairing. So fast a quench leaves more disorder than a real glass has, and the composition may really crystallise or unmix.", "cell": "Number 5 of 6. One cell's values scatter about the glass's.", "atoms_in_the_cell": {"In": 34, "Mg": 3, "O": 60, "Si": 3}, "structure": {"method": "A learned potential's quench, last relaxed in r²SCAN+rVV10 by our DFT code.", "cubic_cell_side_angstrom": 10.999, "positions_angstrom": {"In": [[5.28, 7.64, 10.48], [7.74, 8.74, 5.06], [10.86, 9.39, 3.11], [0.64, 5.98, 8.15], [8.66, 7.14, 9.34], [10.03, 0.36, 10.26], [10.16, 9.48, 7.01], [7.23, 10.31, 8.28], [3.96, 8.96, 4.4], [0.13, 6.77, 4.6], [7.17, 4.9, 0.29], [2.17, 10.83, 1.37], [5.23, 10.52, 1.34], [10.66, 5.59, 0.38], [4.11, 2.34, 10.89], [5.19, 0.79, 5.81], [9.11, 3.12, 8.5], [2.84, 5.26, 10.58], [1.16, 0.82, 8.01], [4.09, 10.73, 9.0], [1.4, 8.64, 10.16], [5.55, 7.68, 7.02], [1.62, 4.18, 2.55], [7.64, 7.82, 1.62], [5.82, 5.84, 3.18], [6.17, 3.64, 5.65], [7.23, 1.82, 10.77], [8.53, 5.48, 6.65], [8.94, 1.34, 5.4], [0.66, 3.75, 5.77], [10.57, 1.87, 2.45], [2.58, 7.6, 2.08], [3.46, 5.59, 5.43], [1.72, 0.85, 4.92]], "Mg": [[0.9, 2.83, 10.7], [3.17, 3.17, 7.78], [5.72, 4.78, 8.42]], "O": [[4.82, 4.41, 4.23], [1.0, 8.98, 1.23], [0.03, 0.2, 6.16], [9.82, 8.53, 4.81], [9.32, 0.32, 3.5], [10.89, 7.2, 9.84], [10.85, 2.06, 9.18], [10.59, 5.6, 6.21], [8.81, 9.1, 8.79], [7.09, 7.5, 3.55], [6.62, 6.23, 9.49], [8.32, 10.42, 6.36], [9.24, 2.98, 3.69], [5.53, 0.61, 10.49], [8.64, 0.79, 1.01], [2.57, 10.01, 7.55], [7.78, 4.86, 4.83], [5.15, 5.7, 6.75], [8.75, 6.49, 0.39], [3.36, 7.84, 6.2], [1.02, 2.64, 3.9], [9.49, 5.37, 8.54], [3.58, 10.97, 4.85], [2.62, 3.53, 0.79], [4.0, 6.94, 3.67], [5.9, 3.26, 0.41], [8.3, 0.95, 9.15], [3.38, 7.16, 0.1], [2.87, 1.59, 9.19], [1.86, 2.16, 6.57], [1.67, 5.21, 4.37], [10.91, 3.66, 1.3], [2.13, 4.83, 7.05], [0.98, 0.11, 3.13], [1.44, 8.18, 3.83], [7.28, 3.95, 7.53], [0.25, 10.18, 9.05], [3.75, 9.38, 2.33], [7.7, 7.41, 6.79], [2.39, 7.49, 8.61], [9.05, 9.36, 1.94], [5.94, 6.42, 1.17], [6.91, 1.73, 5.15], [9.91, 5.61, 3.29], [6.8, 10.68, 2.73], [8.49, 3.49, 10.46], [0.73, 8.08, 6.8], [0.49, 1.03, 0.66], [3.8, 1.07, 1.56], [5.73, 9.23, 5.55], [4.11, 4.14, 9.35], [0.98, 4.69, 9.83], [5.59, 0.37, 7.76], [5.43, 8.85, 8.73], [7.56, 4.65, 2.36], [4.58, 2.7, 6.53], [6.48, 9.06, 0.4], [1.43, 5.98, 1.45], [9.79, 2.9, 6.51], [3.04, 9.92, 10.58]], "Si": [[8.72, 4.51, 3.49], [2.27, 8.43, 7.27], [8.33, 10.8, 2.3]]}}, "density": {"method": "The volume that VASP's r²SCAN+rVV10 gave after the learned potential's quench.", "known_error": "It was 4% from the measured density (root mean square) in 45 oxide glasses and dense films.", "g_per_cm3": 6.27}, "thermal_conductivity": {"method": "Calculated by the harmonic theory of Allen and Feldman, in r²SCAN+rVV10 without spin, by our plane-wave PAW DFT code. That relaxed the cell's atoms again at its volume, to 0.003 eV/Å, and found its force constants by perturbation theory, at 500 eV and Γ. They were interpolated to 4×4×4 wavevectors, with the long-ranged forces of the Born charges. A mode's diffusivity sums its couplings to the others by the heat flux, and we gave that sum's delta function a Gaussian's standard deviation of 1.1 meV, which is four spacings of the lower half of the modes. The modes have Bose–Einstein statistics, and the structure is frozen at every temperature. Anharmonicity, the long free paths of sound waves, any electrons' heat and a film's interfaces are left out.", "known_error": "It usually reads low, and it failed its check on films. For about 55 bulk oxide glasses at room temperature, it gave a median 0.8 of the measured value, and 0.65 to 1.1 for eight in ten. About a quarter of those were measured as diffusivities, which we multiplied by our own heat capacities. For 19 oxide and nitride films the median was 0.8 too, but that range was 0.5 to 1.6, and it predicted the changes between one laboratory's films no better than assuming none. In–Zn and In–Ga–Zn oxides read 0.45 to 0.75, and no oxide of Hf or Zr could be checked. Other temperatures are nearly unchecked, and the cold values can be much lower still, as Si₃N₄'s was at 100 K.", "at_300_k_w_per_m_k": 0.721, "along_x_y_and_z_at_300_k_w_per_m_k": [0.737, 0.73, 0.696], "by_temperature_w_per_m_k": {"100 K": 0.4, "150 K": 0.528, "200 K": 0.618, "250 K": 0.679, "300 K": 0.721, "400 K": 0.772, "500 K": 0.799, "600 K": 0.814}}, "dielectric_response": {"method": "Perturbation theory in r²SCAN+rVV10 by our DFT code, on a shifted 2×2×2 mesh, with the ions' part from the harmonic modes at Γ. One soft mode can dominate that part in a cell.", "known_error": "These weren't themselves checked against measurements. In 356 oxide cells both constants were a median 2% above those of a method in VASP, whose static constant erred by about 25% against measured oxides. That one was 1.6 to 1.8 times too high for five of nine films with much La or Zr, and only 0.4 to 0.6 of the four highest measured constants, those of Nb₂O₅, SrTa₂O₆, LaLuO₃ and a bismuth borate.", "electronic_dielectric_constant": 4.14, "static_dielectric_constant": 13.0, "mean_born_charges_e": {"In": 3.21, "Mg": 2.04, "O": -2.08, "Si": 3.18}}, "notes_on_the_results": {"remarks": ["1 of the 6 melts showed Bragg peaks at first, and ended amorphous only when cooled again, faster."]}, "run_times": ["r²SCAN+rVV10 relaxation, perturbation theory with a field and Allen–Feldman sums in our DFT code (100 atoms): 689 s on 16 vCPUs (AMD EPYC)."]}